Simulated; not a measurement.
{"formula": "Ca3Zr2SnN6", "space_group": "C2/m", "property": "phonon spectrum", "method": {"name": "harmonic phonons by finite displacements in r²SCAN", "program": "The DFT code for the forces and phonopy 4.13 for the interpolation, with our own scripts for the force constants and sums", "known_error": "In our tests of r²SCAN on insulators without moments, the highest optical frequency at Γ, without any longitudinal shift, was typically 1.3% from the measured one (91 crystals) and the entropy at 298 K 1.2% (62), with nine in ten within about 6 and 4%, but one soft polar mode was 30% too low."}, "notes": ["The force constants are from frozen waves at 6 distinct wavevectors, on a superlattice that is at least 11 Å across.", "The LO–TO splitting is from Born charges and ε∞ found by perturbation theory with r²SCAN.", "The optical frequencies at Γ are without the shift of the longitudinal modes.", "The sums over the modes are given whether or not the crystal survives to each temperature, and leave out anharmonicity and thermal expansion.", "An instability between the calculated wavevectors could be missed, as could a weak one to a uniform strain.", "The Debye temperature is that of a Debye spectrum with the same mean frequency, and can lie far from the usual one, which rests on the sound waves.", "The dispersion's lines are in the reciprocal axes of the conventional cell, and run from Γ up to the wave that doubles the primitive cell. A point with * is interpolated, which is least sure for the lowest branches, and can make a real mode imaginary. At ζ = 0 the longitudinal modes have their shift for that direction.", "Wavevectors q are in the reciprocal axes of the conventional cell. After ≡ comes the shortest equivalent one.", "The values leave out spin–orbit coupling.", "The remaining notes are on the crystal's structure and ground state.", "The gap in r²SCAN is typically 20 to 30% too narrow, by our tests."], "values": {"has_imaginary_modes": false, "highest_frequency_cm-1": 631, "optical_frequencies_at_gamma_cm-1": [123, 139, 140, 141, 181, 192, 200, 221, 240, 248, 271, 271, 278, 283, 287, 294, 298, 360, 373, 396, 409, 414, 426, 434, 437, 440, 473, 480, 495, 498, 507, 580, 613], "highest_longitudinal_frequency_at_gamma_cm-1": 616, "frequencies_at_zone_boundary_cm-1": {"q = (0, 0, 1/2)": [80, 81, 125, 139, 149, 151, 181, 186, 194, 198, 225, 242, 247, 274, 275, 283, 284, 287, 293, 300, 356, 366, 409, 418, 419, 432, 433, 439, 472, 481, 497, 501, 507, 580, 604, 631], "q = (1, 0, 0) ≡ (0, 1, 0)": [93, 106, 119, 122, 122, 146, 189, 190, 193, 208, 209, 220, 247, 260, 270, 283, 290, 322, 341, 345, 356, 370, 375, 375, 380, 405, 431, 442, 465, 483, 502, 506, 531, 570, 621, 622], "q = (1/2, 1/2, 0)": [98, 112, 124, 125, 134, 157, 181, 188, 196, 204, 221, 235, 251, 262, 279, 283, 288, 316, 324, 337, 346, 372, 380, 382, 401, 435, 440, 441, 456, 472, 505, 505, 546, 561, 607, 620], "q = (1/2, 1/2, 1/2)": [104, 117, 119, 125, 138, 146, 176, 178, 197, 206, 207, 208, 261, 263, 271, 287, 290, 323, 337, 349, 355, 367, 371, 375, 377, 406, 426, 436, 441, 449, 498, 522, 557, 563, 614, 619], "q = (1, 0, 1/2) ≡ (0, 1, 1/2)": [106, 124, 127, 134, 152, 164, 166, 170, 192, 201, 204, 238, 271, 272, 275, 283, 284, 316, 320, 351, 352, 354, 374, 377, 402, 429, 429, 437, 440, 445, 504, 523, 549, 572, 603, 609]}, "dispersion_cm-1": {"(ζ, 0, 0)": {"ζ = 0": [0, 0, 0, 124, 139, 141, 159, 183, 192, 200, 221, 243, 248, 271, 277, 283, 287, 294, 298, 360, 373, 394, 409, 414, 426, 433, 437, 440, 473, 478, 495, 498, 507, 580, 613, 613], "ζ = 1/2*": [91, 112, 120, 127, 139, 150, 179, 191, 195, 206, 226, 233, 249, 273, 275, 289, 294, 298, 325, 346, 357, 372, 377, 380, 389, 399, 429, 461, 471, 474, 502, 513, 538, 564, 603, 626], "ζ = 1": [93, 106, 119, 122, 122, 146, 189, 190, 193, 208, 209, 220, 247, 260, 270, 283, 290, 322, 341, 345, 356, 370, 375, 375, 380, 405, 431, 442, 465, 483, 502, 506, 531, 570, 621, 622]}, "(0, ζ, 0)": {"ζ = 0": [0, 0, 0, 123, 139, 140, 161, 181, 196, 200, 221, 240, 248, 271, 278, 283, 287, 294, 299, 360, 373, 396, 409, 414, 426, 434, 437, 440, 473, 480, 495, 498, 505, 580, 613, 614], "ζ = 1/2*": [63, 70, 118, 122, 129, 153, 153, 176, 189, 203, 229, 238, 241, 246, 269, 288, 297, 298, 335, 353, 371, 379, 382, 390, 420, 425, 440, 458, 466, 467, 472, 497, 530, 589, 602, 625], "ζ = 1": [93, 106, 119, 122, 122, 146, 189, 190, 193, 208, 209, 220, 247, 260, 270, 283, 290, 322, 341, 345, 356, 370, 375, 375, 380, 405, 431, 442, 465, 483, 502, 506, 531, 570, 621, 622]}, "(0, 0, ζ)": {"ζ = 0": [0, 0, 0, 127, 139, 141, 141, 181, 192, 200, 221, 240, 248, 271, 271, 282, 283, 287, 294, 360, 369, 373, 409, 414, 426, 429, 437, 440, 473, 480, 495, 498, 507, 580, 613, 616], "ζ = 1/4*": [60, 60, 111, 134, 138, 144, 147, 184, 186, 211, 212, 245, 245, 272, 273, 280, 288, 289, 290, 340, 363, 364, 409, 421, 423, 423, 437, 439, 476, 477, 499, 502, 503, 580, 607, 625], "ζ = 1/2": [80, 81, 125, 139, 149, 151, 181, 186, 194, 198, 225, 242, 247, 274, 275, 283, 284, 287, 293, 300, 356, 366, 409, 418, 419, 432, 433, 439, 472, 481, 497, 501, 507, 580, 604, 631]}}, "density_of_states": {"bin_width_cm-1": 40, "percent_of_modes": [0, 1, 5, 11, 8, 9, 8, 8, 7, 10, 9, 7, 5, 3, 3, 5]}, "mean_frequency_cm-1": 326, "mean_frequency_by_element_cm-1": {"Ca": 242, "Zr": 190, "Sn": 157, "N": 440}, "debye_temperature_of_the_mean_frequency_K": 625, "widest_gap_cm-1": 0, "zero_point_energy_meV_per_atom": 60.6, "vibrational_free_energy_meV_per_atom": {"50 K": 60, "100 K": 59, "200 K": 51, "298 K": 35, "600 K": -53, "1000 K": -225}, "vibrational_entropy_J_per_K_mol_atoms": {"50 K": 0.8, "100 K": 4.1, "200 K": 12.3, "298 K": 19.5, "600 K": 34.9, "1000 K": 47.2}, "isochoric_heat_capacity_J_per_K_mol_atoms": {"50 K": 2.3, "100 K": 7.7, "200 K": 16.1, "298 K": 20.0, "600 K": 23.5, "1000 K": 24.4}, "isochoric_specific_heat_at_298_K_J_per_g_K": 0.474, "mean_on_site_force_constant_N_per_m": {"Ca": 150, "Zr": 242, "Sn": 211, "N": 169}, "rms_displacement_along_one_axis_at_298_K_Å": {"Ca": 0.067, "Zr": 0.064, "Sn": 0.062, "N": 0.068}, "rms_displacement_along_one_axis_at_0_K_Å": {"Ca": 0.044, "Zr": 0.035, "Sn": 0.032, "N": 0.054}, "rms_displacement_by_axis_at_298_K_Å": {"Ca": {"a": 0.068, "b": 0.067, "c": 0.067}, "Zr": {"a": 0.065, "b": 0.065, "c": 0.062}, "Sn": {"a": 0.06, "b": 0.06, "c": 0.064}, "N": {"a": 0.068, "b": 0.068, "c": 0.067}}}, "structure": {"cell": {"a": 5.729, "b": 9.921, "c": 5.914, "beta": 108.83}, "sites": [["Ca", "2a", 0, 0, 0], ["Ca", "4g", 0, 0.3338, 0], ["Zr", "4h", 0, 0.1669, 0.5], ["Sn", "2d", 0, 0.5, 0.5], ["N", "4i", 0.235, 0, 0.7184], ["N", "8j", 0.2413, 0.3311, 0.7174]], "relaxed_in": "r²SCAN", "starting_structure": "a calculated one from the Alexandria database"}, "ground_state": {"method": "r²SCAN", "program": "dft", "energy_above_hull_meV_per_atom": 48, "magnetic_order": "none"}, "notes_on_the_results": {"notes": ["The zone's boundary is listed only where a wave doubles the cell. The softest mode there has 60% of its kinetic energy on Zr and 36% on Sn, and moves the atoms mostly along b.", "The spectrum has no gap wider than 6 cm⁻¹."]}, "run_times": {"this_property": ["r²SCAN single point (12 atoms, 192 k-points): 28 s on 4 vCPUs (Intel Xeon).", "r²SCAN single point, 98 runs: from 6 s (12 atoms, 192 k-points) to 47 s (24 atoms, 96 k-points) on 16 vCPUs, summing to 34 min.", "r²SCAN DFPT permittivity and Born charges with their ground state (12 atoms, 100 k-points, further k-points of its own for the field's response): 32 s on 16 vCPUs (Intel Xeon).", "phonopy, phonon spectrum and thermal properties from given force constants (12 atoms): 5 s on 4 vCPUs (AMD EPYC).", "phonopy, phonon density of states from given force constants (12 atoms): 4 s on 4 vCPUs (AMD EPYC).", "phonopy, phonon dispersion from given force constants (12 atoms): 3 s on 4 vCPUs (AMD EPYC).", "Together these used 9.4 vCPU-hours."]}}